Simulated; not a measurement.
{"formula": "Cs2Mg2BiP", "space_group": "P4mm", "property": "relaxed structure and formation energy", "method": {"name": "r²SCAN+rVV10", "program": "dft"}, "notes": ["A learned potential took the relaxation's first steps, and DFT finished it. No distortion of lower symmetry was looked for, except any that an order of spins or orbitals brings, so the crystal may be unstable against one.", "The values with spin–orbit coupling rest on a further run, with no atom moved. All the others leave it out.", "The hull is built from a list of measured and predicted phases of these elements, in the same method. Most of those were relaxed by a learned potential and then loosely by DFT, which in a few left the potential's cell as it was.", "Without spin–orbit coupling, which lowers free atoms of Tl, Pb, Bi and Po, the cohesive energy is too high.", "A label such as Cs1 counts that element's sites, in the structure's order.", "Our list of phases has no other structure of this formula, so none was compared.", "Without spin–orbit coupling, the gap in r²SCAN+rVV10 of a compound of Pb, Bi or Po can be far wider than the real one, as it is in PbTe and Bi₂Te₃.", "With spin–orbit coupling a gap in r²SCAN+rVV10 is usually too narrow, so it needn't be nearer the real one than the gap without."], "structure": {"cell": {"a": 4.736, "c": 8.729}, "sites": [["Cs", "1a", 0, 0, 0], ["Cs", "1b", 0.5, 0.5, 0.2756], ["Mg", "2c", 0.5, 0, 0.663], ["Bi", "1a", 0, 0, 0.466], ["P", "1b", 0.5, 0.5, 0.8147]], "relaxed_in": "r²SCAN+rVV10", "before_relaxation": {"source": "a calculated one from the Open Quantum Materials Database", "space_group": "P4mm", "cell": {"a": 4.782, "c": 9.159}, "sites": [["Cs", "1a", 0, 0, 0], ["Cs", "1b", 0.5, 0.5, 0.3054], ["Mg", "2c", 0.5, 0, 0.6757], ["Bi", "1a", 0, 0, 0.4843], ["P", "1b", 0.5, 0.5, 0.8218]]}}, "values": {"formation_energy_eV_per_atom": -0.686, "energy_above_hull_meV_per_atom": 43, "cohesive_energy_eV_per_atom": 2.57, "band_gap_eV": 1.08, "gap_is_direct": false, "least_direct_gap_eV": 1.15, "density_g_per_cm3": 4.7, "volume_Å3_per_atom": 32.63, "magnetic_order": "none", "formation_energy_with_spin_orbit_eV_per_atom": -0.676, "band_gap_with_spin_orbit_eV": 0.64, "least_direct_gap_with_spin_orbit_eV": 0.72, "dimensions_of_bonding": 3, "is_polar": true, "nearest_neighbours_Å": {"Mg–P": 2.71, "Mg–Bi": 2.93, "Cs–P": 3.72, "Cs–Bi": 3.74}, "neighbours": {"Cs1": "4 P at 3.72 Å, 4 Mg at 3.78 Å, 1 Bi at 4.07 Å and 4 Cs at 4.12 Å [1 more Bi at 4.66 Å]", "Cs2": "4 Bi at 3.74 Å, 1 P at 4.02 Å, 4 Cs at 4.12 Å and 4 Mg at 4.13 Å [1 more P at 4.71 Å]", "Mg": "2 P at 2.71 Å, 2 Bi at 2.93 Å, 4 Mg at 3.35 Å and 4 Cs (2 at 3.78 and 2 at 4.13 Å)", "Bi": "4 Mg at 2.93 Å and 5 Cs (4 at 3.74 and 1 at 4.07 Å) [1 more Cs at 4.66 Å]", "P": "4 Mg at 2.71 Å and 5 Cs (4 at 3.72 and 1 at 4.02 Å)"}, "lowest_mixture_of_other_formulas": [{"formula": "CsMgBi", "space_group": "P4/nmm", "share_of_atoms": 0.5, "formation_energy_eV_per_atom": -0.643, "structure_is_by_analogy": true}, {"formula": "CsMgP", "space_group": "P4/nmm", "share_of_atoms": 0.5, "formation_energy_eV_per_atom": -0.815, "structure_is_by_analogy": true}], "energy_above_that_mixture_meV_per_atom": 43}, "notes_on_the_results": {"notes": ["The formation energy is relative to bcc Cs, hcp Mg, rhombohedral Bi and black P (measured enthalpies usually start from red P or else from white P, which lies higher).", "No moments survive from a start with parallel spins.", "The band gap is indirect, from Z to Γ. The least direct gap lies at Γ."], "on_the_method": {"known_error": "On compounds with a large volume per atom in our tests, it missed measured formation enthalpies by 0.06 eV per atom and volumes by 1.7% on average. Its competing phases and elements may have used any of our builds. Put on one zero, their energies agreed within 0.13 meV per atom in nine of ten, but about one magnetic run in fifty ended in another state."}}, "run_times": {"relaxation_and_ground_state": ["The learned potential PET-MAD, first guess at the structure, which DFT may not use (6 atoms): 13 s on 4 vCPUs (Intel Xeon).", "r²SCAN+rVV10 single point, 3 runs (6 atoms): from 7 s (36 k-points) to 14 s (192 k-points) on 4 vCPUs (Intel Xeon), summing to 35 s.", "r²SCAN+rVV10 relaxation (6 atoms, 75 k-points, 5 steps): 16 s on 4 vCPUs (Intel Xeon).", "r²SCAN+rVV10 single point with band energies, 2 runs (6 atoms, 75 k-points): 9 s (bands at 12 k-points) and 18 s (bands at 59 k-points) on 4 vCPUs (Intel Xeon).", "r²SCAN+rVV10+SOC single point with band energies (6 atoms, 36 k-points, bands at 11 k-points): 18 s on 4 vCPUs (Intel Xeon).", "r²SCAN+rVV10+SOC single point with band energies (6 atoms, 36 k-points, with a search for the band edges over many further k-points): 7 s on 16 vCPUs (Intel Xeon).", "Together these used 9.1 vCPU-minutes."]}}